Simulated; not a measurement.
{"formula": "CePt5", "space_group": "P6/mmm", "property": "electron–phonon coupling and superconductivity", "method": {"name": "An attempt at harmonic phonons and their coupling to the electrons by linear response in r²SCAN, without spin–orbit coupling", "program": "dft", "known_error": "In our tests, several metals that have been made had an imaginary phonon in PBEsol, and of the 48 that didn't, three had one in r²SCAN."}, "notes": ["The run wasn't on the structure given, but on the one to which it relaxes again in r²SCAN without moments.", "The remaining notes are on the crystal's structure and ground state.", "r²SCAN leaves the 4f electron of trivalent Ce at the Fermi level, which can make an insulator a metal. A partly filled 4f shell has several states in r²SCAN, and a calculation can end in one that is up to 0.1 eV per atom above the lowest.", "r²SCAN can give a metal moments that are too large, or that the real one lacks, and can choose the wrong order."], "caution": "The crystal's structure or ground state is in some doubt; see the notes after the results.", "structure": {"cell": {"a": 5.383, "c": 4.409}, "sites": [["Ce", "1a", 0, 0, 0], ["Pt", "2c", "1/3", "2/3", 0], ["Pt", "3g", 0.5, 0, 0.5]], "relaxed_in": "r²SCAN", "starting_structure": "a measured one from the Crystallography Open Database"}, "values": {"electron_phonon_coupling_lambda": null, "superconducting_temperature_K": null}, "ground_state": {"method": "r²SCAN", "program": "dft", "energy_above_hull_meV_per_atom": 0, "magnetic_order": "antiferromagnetic"}, "notes_on_the_results": {"notes": ["No value is given. The ground state has moments, which a run in PBEsol didn't keep, and this calculation is of the crystal without them. r²SCAN treats the f electrons of Ce as ordinary band electrons, which is wrong where they are nearly localised.", "In r²SCAN it has an imaginary harmonic phonon, of 0.9i meV at q = (0, 0, 0.33) in the reciprocal axes of the cell that is given, which is small enough to be an error of the meshes or the functional. In that phonon, Pt has 100% of the atoms' mean square displacement. That displacement is 100% in the plane of a and b. Of the mean square motion between Pt and its nearest neighbours (Pt), nearly all is across the bonds. The interpolated phonons have a larger imaginary one, of 1.4i meV, which may be a real instability or the interpolation's fault. There were 2 runs, in which the phonons' mesh, the k-points and the Fermi surface's mesh stood for supercells of the following widths. At 13, 40 and 88 Å, a calculated phonon was imaginary, at 1.6i meV. At 13, 53 and 88 Å, a calculated phonon was imaginary, at 0.9i meV.", "The remaining notes are on the crystal's structure and ground state.", "Learned potentials relaxed some other structures of this formula and put them higher, and DFT didn't calculate them, so one may still be lower."]}, "run_times": {"this_property": ["r²SCAN single point, 2 runs (6 atoms): 4 s (5×5×5 k-mesh) and 13 s (891 k-points) on 4 vCPUs (Intel Xeon).", "r²SCAN relaxation (6 atoms, 441 k-points, 5 steps): 15 s on 4 vCPUs (Intel Xeon).", "r²SCAN DFPT electron–phonon coupling with its ground state, Boltzmann resistivity and Eliashberg equations, completed despite an imaginary phonon, 2 runs (6 atoms, 3×3×3 q-mesh, 20×20×20 fine k- and q-mesh): 19 min (9×9×9 k-mesh) and 32 min (12×12×12 k-mesh) on 60 vCPUs (Intel Xeon).", "Together these used 52 vCPU-hours."]}}